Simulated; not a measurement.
{"formula": "CsYCdSe3", "space_group": "Cmcm", "property": "point defect", "of": {"defect": "F on Se's site", "site": ["Se", "8f", 0, 0.379, 0.5444]}, "method": {"name": "r²SCAN+rVV10 supercell at one k-point, searched from several starting structures in PBEsol, corrected for its size, and set against HSE06's band edges", "program": "VASP 6.6.1, with our DFT code for the band edges and the permittivity, and pydefect 0.10.1 for the correction"}, "notes": ["Charges from +1 to −1 were calculated, in a supercell of 48 atoms whose images lie 10.2 Å apart. There, at one mean-value k-point, away from Γ, VASP relaxed twelve defect structures with PBEsol, and then, with r²SCAN+rVV10, the best at each charge that the defect held. A relaxation stops, often at its first step in the second functional, once it is predicted to gain under 4 meV more in the first or 8 meV in the second, and that gain is counted. One that runs out of steps may have up to 50 meV left. The size correction (after Kumagai and Oba) uses a static permittivity of 7.0 to 13.3 by axis. Of two sites it is on the one that is lowest at a charge of +1, by 0.41 eV in PBEsol. Its other charges were started only there, and on another site its levels may differ.", "The remaining notes are on the crystal's structure and ground state.", "The gap in r²SCAN+rVV10 is typically 20 to 30% too narrow, by our tests."], "caution": "Some of these results are doubtful; see the notes after them.", "values": {"host_band_gap_eV": 3.14, "stable_charges": [1, -1], "further_charges_may_be_stable": true, "transition_levels": [{"charges": "+1/-1", "above_valence_band_eV": 1.98, "below_conduction_band_eV": 1.16}], "formation_energy_with_fermi_level_at_valence_band_top_eV": {"+1": -0.07, "0": 1.94, "-1": 3.89}, "formation_energy_with_fermi_level_in_mid_gap_eV": 1.5, "growth_for_these_energies": {"favours_the_defect": "most", "chemical_potentials_from_elements_at_0_K_eV": {"F": -4.91, "Se": -1.5}, "in_equilibrium_with": ["elemental Cd", "solid CsYSe₂ (structure by analogy)", "solid YF₃ from the Materials Project", "solid Cs₂Cd₃Se₄ (structure by analogy)"]}, "capture_of_a_carrier": {"charge_before": -1, "captures": "hole", "zero_phonon_line_eV": 1.94, "relaxation_energy_eV": 0.81, "mean_phonon_energy_meV": 20, "huang_rhys_factor": 40.7, "classical_barrier_to_nonradiative_capture_eV": 0.4, "emission_peak_if_radiative_eV": 1.14, "emission_width_at_300_K_eV": 0.49}}, "structure": {"cell": {"a": 4.247, "b": 15.82, "c": 11.094}, "sites": [["Cs", "4c", 0, 0.2571, 0.25], ["Y", "4a", 0, 0, 0], ["Cd", "4c", 0, 0.5431, 0.25], ["Se", "4c", 0, 0.9407, 0.25], ["Se", "8f", 0, 0.379, 0.5444]], "relaxed_in": "r²SCAN+rVV10", "starting_structure": "a measured one from the Crystallography Open Database"}, "ground_state": {"method": "r²SCAN+rVV10", "program": "our DFT code", "energy_above_hull_meV_per_atom": 0, "magnetic_order": "none"}, "notes_on_the_results": {"notes": ["Aligned by the mean electrostatic potential, HSE06's valence-band top lies 0.28 eV below r²SCAN+rVV10's, and its conduction-band bottom 0.19 eV above r²SCAN+rVV10's, whose gap is 2.66 eV with the supercell's settings. Unless it is said below, a deep level stays put while those edges move, so its depth changes by that edge's shift.", "The level (+1/−1) takes more than one electron at once, but there the charge 0 lies 0.04 eV higher, so near that a negative U isn't shown.", "At a charge of +1, it has 2 Y at 2.36 Å and 1 Cd at 2.51 Å, where Se had 1 Cd at 2.59 Å and 2 Y at 2.90 Å, and lies 1.0 Å off the site. At a charge of −1, it has 2 Y at 2.27 to 2.30 Å, where Se had 1 Cd at 2.59 Å and 2 Y at 2.90 Å (of which 1 Cd is now 3.13 Å away), and lies 1.3 Å off the site.", "At a charge of −1 the defect can capture a hole from the valence-band top, which frees 1.94 eV. The atoms then move, by 6.0 amu^½ Å in mass-weighted distance, and give 0.81 eV to phonons, so the emission peaks at 1.14 eV. Of that relaxation, 0.17 eV is the correction for the cell's size, mostly for the ions' polarisation beyond it. The motion and its forces are only those within the cell. By the forces that set off that motion, the phonons' mean energy is 20 meV, and so the Huang–Rhys factor is 41. That makes the band 0.30 eV wide at half its height in the cold, and 0.49 eV at 300 K. The two states' parabolas cross 0.40 eV up, which is the classical barrier to capture without light. Any error in HSE06's gap passes into these energies. This capture is at the level (0/−1), 1.94 eV above the valence-band top and 1.20 eV below the conduction-band bottom. That isn't among the levels above, since the state at a charge of 0 misses being stable by 0.04 eV where it comes nearest. In that state, with one unpaired electron and 42% of the atoms' spin on one Cd, it has 2 Y at 2.28 Å, where Se had 1 Cd at 2.59 Å and 2 Y at 2.90 Å (of which 1 Cd is now 2.89 Å away), and lies 1.1 Å off the site. Stiff modes rule the phonons' mean energy, so the Huang–Rhys factor is a lower bound. In our tests in GaN, this method's emission peaks were 0.15 to 0.9 eV too low.", "F₂ is taken as no richer than at 1000 K and 1 bar, and all else is at 0 K. With the Fermi level less than 0.07 eV above the valence-band top its energy is below zero, so it would form until it had pushed the Fermi level back.", "Only the nearest neighbours are listed, so longer bonds may be left out. HSE06 often makes so wide a gap too narrow, by a few tenths of an eV or, in the widest, by over 2 eV, so levels may lie further from one edge or both than is given, and one just inside the true gap may be missed. The edges' error also passes into the formation energies of charged states, and of those with a shallow or localised carrier."], "on_the_method": {"known_error": "Twenty donors' levels were 0.15 eV from measured ones on average, but the seven deeper than 0.1 eV were 0.4 off and the worst 1.4; formation energies were 0.5 eV off for Schottky and Frenkel pairs, nearly all in halides, and a like calculation of neutral oxygen vacancies was 0.8 eV off."}}, "run_times": {"this_property": ["Our DFT code, r²SCAN single point, 2 runs (12 atoms): 15 s (24 k-points) and 19 s (120 k-points) on 4 vCPUs (AMD EPYC).", "Our DFT code, r²SCAN single point with band energies (12 atoms, 24 k-points, bands at 49 k-points): 9 s on 16 vCPUs (Intel Xeon).", "Our DFT code, r²SCAN single point with band energies (12 atoms, 24 k-points, bands at 8 k-points): 12 s on 4 vCPUs (AMD EPYC).", "Our DFT code, HSE06 single point with band energies (12 atoms, 24 k-points, bands at 1 k-point): 77 s on 16 vCPUs (AMD EPYC).", "Our DFT code, r²SCAN single point with band energies (12 atoms, 81 k-points, bands at 4 k-points): 21 s on 4 vCPUs (Intel Xeon).", "Our DFT code, r²SCAN DFPT Γ-point phonons, permittivity and Born charges with their ground state (12 atoms, 40 k-points, further k-points of its own for the field's response): 59 s on 16 vCPUs (AMD EPYC).", "pydefect, finite-size charge corrections, 12 runs: 1 to 3 s each on 4 vCPUs, summing to 25 s.", "Its runs, timed or not, include those on the perfect crystal, and any on an element, but not those behind its hull of competing phases."]}}